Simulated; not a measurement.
{"formula": "Ba3Nb2O2(PO4)4", "space_group": "P-1", "property": "point defect", "of": {"defect": "K on Ba's site", "site": ["Ba", "2i", 0.5056, 0.7706, 0.4067]}, "method": {"name": "HSE06 supercell at one k-point, with the atoms held where r²SCAN left them after a search in PBEsol, and corrected for its size", "program": "VASP 6.6.1, with our DFT code for the band gap and the permittivities, and pydefect 0.10.1 for the correction", "known_error": "Only two deep acceptors' levels were checked, which were 0.06 and 0.13 eV deeper than measured; it binds localised holes less deeply than our study in r²SCAN, by up to 2 eV in the widest gaps."}, "notes": ["Charges from +1 to −1 were calculated, in a supercell of 81 atoms whose images lie 11.1 Å apart. There, at one mean-value k-point, away from Γ, VASP relaxed nine defect structures with PBEsol, and then, with r²SCAN, the best at each charge that the defect held. A relaxation stops, often at its first step in the second functional, once it is predicted to gain under 4 meV more in the first or 8 meV in the second, and that gain is counted. One that runs out of steps may have up to 50 meV left. The size correction (after Kumagai and Oba) uses a static permittivity of 8.2 to 12.4 by axis. Of two sites it is on the one that is lowest at a charge of −1, by 0.02 eV in PBEsol. Its other charges were started only there, and on another site its levels may differ.", "Only the nearest neighbours are listed, so longer bonds may be left out.", "In such a compound of Nb, HSE06's gap may be too wide as well as too narrow, and the levels' depths err with it.", "The remaining notes are on the crystal's structure and ground state.", "In a wide-gap oxide of Ti, V, Nb, Ta, Mo or W, the gap in r²SCAN is typically 0 to 15% below the measured edge of absorption, by our tests."], "caution": "Some of these results are doubtful; see the notes after them.", "values": {"host_band_gap_eV": 4.89, "stable_charges": [0, -1], "further_charges_may_be_stable": true, "transition_levels": [{"charges": "0/-1", "above_valence_band_eV": 0.75, "below_conduction_band_eV": 4.15}]}, "structure": {"cell": {"a": 4.943, "b": 8.986, "c": 9.564, "alpha": 87.42, "beta": 79.97, "gamma": 78.92}, "sites": [["Ba", "1a", 0, 0, 0], ["Ba", "2i", 0.5056, 0.7706, 0.4067], ["Nb", "2i", 0.2339, 0.6162, 0.7714], ["P", "2i", 0.2034, 0.6306, 0.1396], ["P", "2i", 0.3188, 0.1232, 0.2793], ["O", "2i", 0.034, 0.7525, 0.2406], ["O", "2i", 0.0462, 0.1871, 0.2169], ["O", "2i", 0.0652, 0.4902, 0.1396], ["O", "2i", 0.249, 0.0676, 0.4304], ["O", "2i", 0.232, 0.5691, 0.5956], ["O", "2i", 0.2558, 0.6919, 0.9878], ["O", "2i", 0.4677, 0.2608, 0.2865], ["O", "2i", 0.4881, 0.5718, 0.1913], ["O", "2i", 0.4935, 0.0011, 0.1797]], "relaxed_in": "r²SCAN", "starting_structure": "a measured one from the Crystallography Open Database"}, "ground_state": {"method": "r²SCAN", "program": "our DFT code", "energy_above_hull_meV_per_atom": 0, "magnetic_order": "none"}, "notes_on_the_results": {"notes": ["VASP then ran HSE06 on two of the defect's structures and on the perfect cell, with the atoms held. Those are the states that were stable in r²SCAN or might become so, and the hybrid hasn't tested any other charge. The valence-band top is the perfect cell's highest level, moved by r²SCAN's step from its k-point to the true top, and the gap of 4.9 eV is HSE06's by our DFT code.", "As the Fermi level rises through the gap, the defect's charge goes from 0 to −1. (0/−1) lies 0.75 eV above the valence-band top and 4.15 eV below the conduction-band bottom. No positive state was found to be stable in the gap (but no starting structure put a second hole into the first one's distortion).", "Counting from the valence-band top, the study from r²SCAN's energies, in the same gap, has (0/−1) at 1.58 eV. That study's energy at a charge of 0 isn't plain r²SCAN's, whose self-interaction tends to spread a carrier. The trapped hole's energy is taken from its orbital, as calculated in the same structure without that carrier.", "At a charge of −1, it has 8 O at 2.73 to 3.20 Å, where Ba had 9 O at 2.73 to 3.08 Å (of which 1 O is now 3.44 Å away). At a charge of 0, with one unpaired electron and 90% of the atoms' spin on two O, it has 8 O at 2.74 to 3.23 Å, where Ba had 9 O at 2.73 to 3.08 Å (of which 1 O is now 3.59 Å away), and lies 0.4 Å off the site.", "At a charge of 0, HSE06 leaves a force of 0.7 eV/Å, net of any in the perfect cell, on an atom, so that state might gain up to some tenths of an eV by relaxing. With self-interaction taken out, the study in r²SCAN traps a hole 1.58 eV from the valence-band top, at a charge of 0. Methods can differ by half an eV or more on such a carrier, even on one structure."]}, "run_times": {"this_property": ["Our DFT code, r²SCAN single point (27 atoms, 24 k-points): 17 s on 4 vCPUs (AMD EPYC).", "Our DFT code, HSE06 single point with band energies (27 atoms, 16 k-points, bands at 1 k-point): 2.6 min on 16 vCPUs (AMD EPYC).", "Our DFT code, r²SCAN single point with band energies (27 atoms, 54 k-points, bands at 4 k-points): 11 s on 16 vCPUs (AMD EPYC).", "Our DFT code, r²SCAN DFPT Γ-point phonons, permittivity and Born charges with their ground state (27 atoms, 24 k-points, further k-points of its own for the field's response): 68 s on 16 vCPUs (AMD EPYC).", "pydefect, finite-size charge corrections, 20 runs: 2 to 4 s each on 4 vCPUs (AMD EPYC), summing to 53 s.", "Its runs, timed or not, include those on the perfect crystal, and the semilocal search for the defect's structures."]}}